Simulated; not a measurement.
{"material": "PtSn₄ on GaN(000-1)", "family": "contacts to nitride semiconductors", "design": {"semiconductor": "GaN", "face": "(000-1)", "contact": "PtSn4"}, "name": "PtSn₄ on GaN(000-1)", "semiconductor": "GaN", "semiconductor_face": "(000-1)", "contact": "PtSn4", "contact_structure": "relaxed from COD 1522862", "contact_space_group": "Ccce", "spin": "none, so any magnetic order is left out", "terminating_element": null, "segregated_element": null, "method": "Periodic cells of alternating semiconductor and contact, each with two interfaces and its own orientation of the contact, which takes the strain. The learned potential PET-MAD chose each cell's endings and arrangement. Our DFT code then relaxed all but the semiconductor's middle in r²SCAN (with that build's own PAW datasets, at 570 eV). That build's own runs of the bulk crystals set its energies and levels against tables of the crystals' lattices, energies of formation and HSE06 band edges. Those tables and the comparison with measurements were made beforehand, with older builds of our DFT code. The potential searched the cell twice, on slabs with 6 and with 12 Å of the contact, and the first structure was kept unless the second was over 0.02 J/m² lower by that potential. A barrier joins r²SCAN's Fermi level to the bulk's HSE06 band edges through the electrostatic potential in that middle, with spin–orbit coupling in the valence edge. It is the named face's, and the interface energy is the mean of that face's and the opposite one's. The interface energy is against the bulk semiconductor and the strained contact, whose strain energy is the learned potential's, at the chemical potentials given, which are in the middle of any range that is left free, and against the pure element for any added atoms. That with no reservoir has each cell at the potentials that favour it least, of those that the two crystals allow. A relaxation has settled once its forces are under 0.12 eV/Å and the next step promises under 0.03 eV, or once they are under 0.35 eV/Å and two steps have gained under 0.03 eV.", "check_against_measurements": {"summary": "This method failed its comparison with measurements on such contacts. Against published electron barriers of 13 contacts on GaN and AlN, it was 1.16 eV off (root mean square), though studies of n-type and p-type layers differ by more than that among themselves. Within one study, the difference between two contacts was 1.00 eV off, which is worse than the 0.42 eV of predicting none. AlGaN₂, BN, most compounds and interface energies are unchecked. That comparison came before the search was made to favour stoichiometric faces, and a rerun of most of its cases was still worse than predicting none. The calculated gaps of GaN and AlN are 3.15 and 5.61 eV, against a measured 3.43 (Liu et al., MRS Proceedings) and 6.02 (Physical Review B 82, 075208, 2010). So these values are this method's, and aren't known to be a real contact's.", "properties": {}}, "notes": ["with one cell, the barrier is that of the arrangement found, and another search could give a different one", "on this polar face the barrier is rough, as the potential's slope in the semiconductor's middle is followed in a straight line to the face", "every interface is clean and at 0 K; the search lets the outer 3 to 4 Å of each crystal mix, which for a reactive metal can take up most or all of the contact, as that may be only 11 Å thick", "the search is short and can miss the lowest arrangement, and the barriers have no image lowering or band bending", "the k-mesh is shifted to leave out the zone's centre, so states at a band's very edge aren't sampled; a negative barrier means that the Fermi level lies in the band, and its size is rough", "VASP supplied the band edges' small steps from the k-mesh to the true extrema, and the spin–orbit shift", "in choosing the cells, any more or less N than a stoichiometric face has was priced at whichever end of the semiconductor's range of chemical potentials favours it least", "the search could add or remove outer atoms, so the element that meets the contact needn't be the one that usually ends this face"], "electron_barrier_eV": 1.09, "hole_barrier_eV": 2.06, "hse06_band_gap_eV": 3.15, "interface_energy_J_per_m2": 1.23, "interface_energy_with_no_reservoir_J_per_m2": 1.27, "values_are": "means over the cells", "cells_without_a_result": 0, "barrier_standard_error_eV": 0.27, "barrier_standard_error_is": "from the 0.27 eV by which such a contact's cells usually scatter", "chemical_potentials_against_the_elements_eV": {"Ga": -0.65, "N": -0.65, "Pt": -0.8, "Sn": -0.2}, "cells": [{"contact_face": "(001)", "contact_strains_percent": [-1.4, -4.0], "area_angstrom2": 35.2, "formula": "Ga36N36Pt5Sn19", "electron_barrier_eV": 1.09, "hole_barrier_eV": 2.06, "interface_energy_J_per_m2": 1.23, "rough_electron_barrier_at_the_opposite_face_eV": 0.66, "k_mesh": [6, 6, 1], "largest_force_eV_per_angstrom": 0.104, "relaxation_settled": true, "thickest_mixed_layer_angstrom": 0.0, "contact_atoms": 24, "contact_atoms_over_3.6_angstrom_from_the_semiconductors": 16, "structure_from_the_learned_potential": {"lattice_angstrom": [[6.377, -0.0, 0.0], [3.188, 5.523, 0.0], [-1.489, -0.567, 39.514]], "species": ["Sn", "Sn", "Pt", "Sn", "Sn", "Sn", "Sn", "Ga", "Ga", "Ga", "Ga", "N", "N", "N", "N", "Ga", "Ga", "Ga", "Ga", "N", "N", "N", "N", "Ga", "Ga", "Ga", "Ga", "N", "N", "N", "N", "Ga", "Ga", "Ga", "Ga", "N", "N", "N", "N", "Ga", "Ga", "Ga", "Ga", "N", "N", "N", "N", "Ga", "Ga", "Ga", "Ga", "N", "N", "N", "N", "Ga", "Ga", "Ga", "Ga", "N", "N", "N", "N", "Ga", "Ga", "Ga", "Ga", "N", "N", "N", "N", "Ga", "Ga", "Ga", "Ga", "N", "N", "N", "N", "Sn", "Sn", "Sn", "Pt", "Pt", "Sn", "Sn", "Sn", "Sn", "Pt", "Sn", "Sn", "Sn", "Sn", "Pt", "Sn", "Sn"], "cartesian_positions_angstrom": [[4.981, 3.308, -16.465], [7.875, 3.714, -16.203], [4.773, 0.777, -15.344], [0.125, 0.04, -13.437], [4.705, 2.815, -13.443], [6.306, 5.416, -13.42], [1.64, 2.666, -13.408], [6.376, 0.003, -10.71], [3.193, -0.001, -10.702], [7.974, 2.761, -10.691], [4.785, 2.748, -10.661], [3.192, 3.683, -10.063], [1.596, 0.917, -10.059], [6.376, 3.677, -10.06], [4.784, 0.913, -10.051], [1.595, 0.916, -8.089], [3.189, 3.681, -8.086], [6.377, 3.679, -8.084], [4.783, 0.914, -8.08], [4.782, 2.757, -7.471], [7.972, 2.758, -7.472], [6.378, -0.003, -7.468], [3.188, -0.004, -7.468], [0.002, -0.001, -5.502], [1.595, 2.76, -5.504], [3.189, -0.001, -5.501], [4.783, 2.76, -5.502], [4.783, 0.919, -4.879], [6.377, 3.68, -4.879], [1.594, 0.92, -4.878], [3.188, 3.68, -4.879], [4.783, 0.92, -2.917], [6.377, 3.682, -2.917], [1.594, 0.92, -2.917], [3.188, 3.682, -2.917], [0.0, 0.0, -2.277], [1.594, 2.761, -2.277], [3.188, -0.0, -2.277], [4.783, 2.761, -2.277], [0.0, 0.0, -0.32], [1.594, 2.761, -0.32], [3.188, -0.0, -0.32], [4.783, 2.761, -0.32], [4.783, 0.92, 0.32], [6.377, 3.682, 0.32], [1.594, 0.92, 0.32], [3.188, 3.682, 0.32], [4.783, 0.92, 2.277], [6.377, 3.682, 2.277], [1.594, 0.92, 2.277], [3.188, 3.682, 2.277], [0.0, 0.0, 2.917], [1.594, 2.761, 2.917], [3.188, -0.0, 2.917], [4.783, 2.761, 2.917], [0.0, 0.004, 4.867], [1.596, 2.764, 4.866], [3.19, 0.002, 4.867], [4.782, 2.766, 4.868], [4.782, 0.924, 5.507], [6.379, 3.682, 5.51], [1.595, 0.923, 5.507], [3.186, 3.686, 5.512], [4.78, 0.925, 7.453], [6.386, 3.68, 7.459], [1.598, 0.924, 7.456], [3.18, 3.692, 7.463], [4.779, 2.77, 8.093], [6.379, 5.519, 8.095], [6.374, 0.013, 8.1], [1.597, 2.758, 8.121], [4.772, 2.777, 10.027], [6.388, 0.053, 10.048], [6.371, 5.522, 10.042], [1.607, 2.725, 10.085], [4.768, 0.941, 10.676], [3.175, 3.717, 10.674], [6.387, 3.663, 10.682], [1.616, 0.901, 10.724], [3.25, 4.057, 12.783], [6.224, 3.655, 12.813], [4.484, 1.169, 12.84], [1.837, 0.544, 12.926], [8.037, 2.995, 14.598], [1.574, 0.429, 15.514], [8.245, 5.521, 15.64], [6.289, 3.146, 16.648], [3.434, 2.74, 16.62], [3.236, 0.185, 17.739], [0.956, 1.362, 18.822], [8.749, 4.539, 18.809], [3.974, 1.784, 19.915], [5.741, 4.141, 19.947], [8.023, 2.961, 20.99], [8.226, 5.506, 22.126], [1.512, 0.424, 22.125]]}, "structure_relaxed_in_r2scan": {"lattice_angstrom": [[6.377, 0.0, 0.0], [3.188, 5.523, 0.0], [-1.478, -0.555, 39.406]], "species": ["Sn", "Sn", "Pt", "Sn", "Sn", "Sn", "Sn", "Ga", "Ga", "Ga", "Ga", "N", "N", "N", "N", "Ga", "Ga", "Ga", "Ga", "N", "N", "N", "N", "Ga", "Ga", "Ga", "Ga", "N", "N", "N", "N", "Ga", "Ga", "Ga", "Ga", "N", "N", "N", "N", "Ga", "Ga", "Ga", "Ga", "N", "N", "N", "N", "Ga", "Ga", "Ga", "Ga", "N", "N", "N", "N", "Ga", "Ga", "Ga", "Ga", "N", "N", "N", "N", "Ga", "Ga", "Ga", "Ga", "N", "N", "N", "N", "Ga", "Ga", "Ga", "Ga", "N", "N", "N", "N", "Sn", "Sn", "Sn", "Pt", "Pt", "Sn", "Sn", "Sn", "Sn", "Pt", "Sn", "Sn", "Sn", "Sn", "Pt", "Sn", "Sn"], "cartesian_positions_angstrom": [[4.997, 3.302, -16.487], [7.888, 3.675, -16.192], [4.775, 0.758, -15.34], [0.069, -0.079, -13.448], [4.781, 2.829, -13.445], [6.249, 5.607, -13.418], [1.627, 2.687, -13.415], [6.376, 0.003, -10.724], [3.198, 0.003, -10.744], [7.963, 2.753, -10.706], [4.782, 2.761, -10.685], [3.184, 3.682, -10.064], [1.597, 0.912, -10.054], [6.376, 3.686, -10.062], [4.787, 0.924, -10.054], [1.595, 0.916, -8.1], [3.185, 3.682, -8.096], [6.376, 3.684, -8.097], [4.783, 0.92, -8.094], [4.781, 2.763, -7.468], [7.969, 2.759, -7.469], [6.376, -0.002, -7.466], [3.19, -0.001, -7.465], [0.002, 0.0, -5.506], [1.596, 2.762, -5.507], [3.191, 0.001, -5.505], [4.784, 2.763, -5.506], [4.785, 0.922, -4.877], [6.379, 3.682, -4.877], [1.596, 0.921, -4.877], [3.19, 3.682, -4.876], [4.783, 0.92, -2.917], [6.377, 3.682, -2.917], [1.594, 0.92, -2.917], [3.188, 3.682, -2.917], [0.0, 0.0, -2.277], [1.594, 2.761, -2.277], [3.188, 0.0, -2.277], [4.783, 2.761, -2.277], [0.0, 0.0, -0.32], [1.594, 2.761, -0.32], [3.188, 0.0, -0.32], [4.783, 2.761, -0.32], [4.783, 0.92, 0.32], [6.377, 3.682, 0.32], [1.594, 0.92, 0.32], [3.188, 3.682, 0.32], [4.783, 0.92, 2.277], [6.377, 3.682, 2.277], [1.594, 0.92, 2.277], [3.188, 3.682, 2.277], [0.0, 0.0, 2.917], [1.594, 2.761, 2.917], [3.188, 0.0, 2.917], [4.783, 2.761, 2.917], [0.001, 0.005, 4.872], [1.596, 2.764, 4.872], [3.189, 0.003, 4.872], [4.782, 2.767, 4.873], [4.782, 0.926, 5.507], [6.38, 3.684, 5.51], [1.596, 0.924, 5.511], [3.188, 3.688, 5.514], [4.774, 0.925, 7.459], [6.383, 3.681, 7.464], [1.593, 0.923, 7.467], [3.176, 3.694, 7.471], [4.776, 2.771, 8.091], [6.376, 5.518, 8.1], [6.367, 0.017, 8.105], [1.594, 2.759, 8.118], [4.773, 2.775, 10.03], [6.375, 0.056, 10.064], [6.366, 5.522, 10.061], [1.607, 2.727, 10.092], [4.754, 0.946, 10.703], [3.176, 3.719, 10.664], [6.388, 3.663, 10.688], [1.606, 0.901, 10.708], [3.295, 4.021, 12.787], [6.244, 3.62, 12.842], [4.439, 1.223, 12.885], [1.838, 0.518, 12.908], [8.085, 2.974, 14.587], [1.57, 0.401, 15.508], [8.213, 5.553, 15.552], [6.303, 3.166, 16.619], [3.468, 2.738, 16.593], [3.252, 0.18, 17.751], [0.959, 1.39, 18.804], [8.782, 4.542, 18.764], [4.029, 1.786, 19.832], [5.752, 4.144, 19.912], [8.049, 2.968, 20.933], [8.264, 5.523, 22.054], [1.51, 0.395, 22.076]]}}], "run_times": ["structure search with the learned potential PET-MAD (101 atoms): 402 s on 16 vCPUs (AMD EPYC).", "structure search with the learned potential PET-MAD (96 atoms): 420 s on 16 vCPUs (Intel Xeon).", "r²SCAN relaxation of a contact's cell in our DFT code (96 atoms): 82 s on 16 vCPUs (Intel Xeon).", "r²SCAN single point of a contact's cell in our DFT code (96 atoms): 150 s on 16 vCPUs (Intel Xeon).", "r²SCAN single point of the bulk semiconductor in our DFT code (4 atoms): 16 s on 16 vCPUs (Intel Xeon).", "r²SCAN single points of the bulk references in our DFT code, 4 runs (2 to 10 atoms): 13 to 40 s each on 8 vCPUs (Intel Xeon).", "r²SCAN single points of the bulk references in our DFT code, 2 runs (1 to 4 atoms): 4 to 7 s each on 16 vCPUs (AMD EPYC)."]}